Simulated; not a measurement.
{"formula": "HfZrO4", "space_group": "P2_1", "property": "Bader charges", "method": {"name": "r²SCAN, with Bader's analysis of the density", "program": "our DFT code", "known_error": "In our tests on over 100 crystals, our DFT code's and VASP's mean charges of an element differed by 0.01 e in the median, and by about 0.3 e at most, in perchlorates, where our DFT code's match a calculation with all the electrons."}, "notes": ["A Bader charge is not an oxidation state: in a salt it's usually smaller, and in an alloy it also counts how the atoms share the space.", "Our own script averages the atoms' charges, and gives any maximum of the density on a bond between two like atoms of a non-metal or metalloid to those atoms.", "The values leave out spin–orbit coupling.", "The remaining notes are on the crystal's structure and ground state.", "The gap in r²SCAN is typically 20 to 30% too narrow, by our tests."], "values": {"mean_charges_e": {"Hf": 2.74, "Zr": 2.69, "O": -1.36}, "mean_basin_volumes_Å3": {"Hf": 9.8, "Zr": 9.9, "O": 12.0}}, "structure": {"cell": {"a": 5.051, "b": 5.078, "c": 5.267, "beta": 90.03}, "sites": [["Hf", "2a", 0.2324, 0, 0.032], ["Zr", "2a", 0.2341, 0.5011, 0.4687], ["O", "2a", 0.0367, 0.2498, 0.7327], ["O", "2a", 0.0386, 0.7501, 0.7709], ["O", "2a", 0.428, 0.1387, 0.3662], ["O", "2a", 0.4338, 0.6433, 0.133]], "relaxed_in": "r²SCAN", "starting_structure": "an ordered model of a disordered alloy, made by putting other elements into a structure from the Materials Project or the Crystallography Open Database and relaxing it with the learned potential PET-OMat"}, "ground_state": {"method": "r²SCAN", "program": "our DFT code", "energy_above_hull_meV_per_atom": 19, "magnetic_order": "none"}, "run_times": {"this_property": ["Our DFT code, r²SCAN single point with Bader charges (12 atoms, 280 k-points): 32 s on 4 vCPUs (AMD EPYC)."]}}